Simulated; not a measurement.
{"formula": "Li2PbTiO4", "space_group": "Pmn2_1", "property": "relaxed structure and formation energy", "method": {"name": "r²SCAN", "program": "dft", "known_error": "On oxides and halides in our tests, it missed measured formation enthalpies by 0.07 eV per atom and volumes by 1% on average. Its competing phases and elements may have used any of our builds. Put on one zero, their energies agreed within 0.13 meV per atom in nine of ten, but about one magnetic run in fifty ended in another state."}, "notes": ["A learned potential took the relaxation's first steps, and DFT finished it. No distortion of lower symmetry was looked for, except any that an order of spins or orbitals brings, so the crystal may be unstable against one.", "The values with spin–orbit coupling rest on a further run, with no atom moved. All the others leave it out. In our tests on four compounds of Pb, formation energies lay 0.12 eV per atom below measured enthalpies on average without the coupling, and 0.03 below with it.", "The hull is built from a list of measured and predicted phases of these elements, in the same method. Most of those were relaxed by a learned potential and then loosely by DFT, which in a few left the potential's cell as it was.", "In our tests the cohesive energies of 22 transition metals missed by 0.4 eV per atom on average, and a compound carries its elements' errors in proportion.", "Without spin–orbit coupling, which lowers free atoms of Tl, Pb, Bi and Po, the cohesive energy is too high.", "A label such as O1 counts that element's sites, in the structure's order.", "The formation energy is relative to bcc Li, fcc Pb, ω-Ti (lower in r²SCAN than its usual form) and O₂ molecules.", "Our list of phases has no other structure of this formula, so none was compared.", "In a wide-gap oxide of Ti, V, Nb, Ta, Mo or W, the gap in r²SCAN is typically 0 to 15% below the measured edge of absorption, by our tests.", "With spin–orbit coupling a gap in r²SCAN is usually too narrow, so it needn't be nearer the real one than the gap without."], "values": {"formation_energy_eV_per_atom": -2.386, "energy_above_hull_meV_per_atom": 79, "cohesive_energy_eV_per_atom": 5.14, "band_gap_eV": 3.8, "gap_is_direct": false, "least_direct_gap_eV": 3.97, "density_g_per_cm3": 5.32, "volume_Å3_per_atom": 13.0, "magnetic_order": "none", "formation_energy_with_spin_orbit_eV_per_atom": -2.35, "band_gap_with_spin_orbit_eV": 3.47, "least_direct_gap_with_spin_orbit_eV": 3.58, "dimensions_of_bonding": 3, "is_polar": true, "nearest_neighbours_Å": {"Ti–O": 1.81, "Li–O": 1.95, "Pb–O": 2.35}, "neighbours": {"Li": "4 O at 1.95 to 2.12 Å [LiO₄, with angles of 92 to 148°]", "Pb": "5 O (4 at 2.35 to 2.42 and 1 at 2.92 Å) [1 more O at 3.11 Å]", "Ti": "4 O (2 at 1.81, 1 at 1.83 and 1 at 1.84 Å) [TiO₄ tetrahedron, angles 102 to 112°]", "O1": "1 Ti at 1.84 Å, 2 Li at 2.06 Å and 1 Pb at 2.35 Å", "O2": "1 Ti at 1.83 Å, 2 Li at 2.12 Å and 2 Pb at 2.37 and 2.92 Å", "O3": "1 Ti at 1.81 Å, 2 Li at 1.95 and 1.98 Å and 1 Pb at 2.42 Å"}, "shortest_distances_of_other_pairs_Å": {"Li–Pb": 2.95, "Li–Ti": 3.04, "Li–Li": 3.26, "Pb–Ti": 3.37}, "lowest_mixture_of_other_formulas": [{"formula": "Li2TiO3", "space_group": "C2/c", "share_of_atoms": 0.75, "formation_energy_eV_per_atom": -2.871, "structure_is_from": "the Materials Project"}, {"formula": "PbO", "space_group": "P4/nmm", "share_of_atoms": 0.25, "formation_energy_eV_per_atom": -1.248, "structure_is_from": "the Materials Project"}], "energy_above_that_mixture_meV_per_atom": 79}, "structure": {"cell": {"a": 7.569, "b": 5.123, "c": 5.365}, "sites": [["Li", "4b", 0.2452, 0.1805, 0], ["Pb", "2a", 0, 0.2538, 0.4603], ["Ti", "2a", 0, 0.7112, 0.0085], ["O", "2a", 0, 0.3523, 0.033], ["O", "2a", 0, 0.8089, 0.3369], ["O", "4b", 0.1956, 0.8335, 0.8527]], "relaxed_in": "r²SCAN", "before_relaxation": {"source": "a calculated one from the Alexandria database", "space_group": "Pmn2_1", "cell": {"a": 7.652, "b": 5.22, "c": 5.424}, "sites": [["Li", "4b", 0.2465, 0.1786, 0], ["Pb", "2a", 0, 0.2569, 0.4566], ["Ti", "2a", 0, 0.7093, 0.0103], ["O", "2a", 0, 0.3534, 0.0269], ["O", "2a", 0, 0.8034, 0.3387], ["O", "4b", 0.1955, 0.8315, 0.8565]]}}, "notes_on_the_results": {"notes": ["Through its 4 O, Li shares edges with 2 Pb, and corners with 4 Li (Li–O–Li 112 to 131°), 1 Pb and 4 Ti. Through its 5 O, Pb shares edges with 4 Li and 1 Ti, and corners with 2 Li, 2 Pb (Pb–O–Pb 151°) and 3 Ti. Through its 4 O, Ti shares an edge with 1 Pb, and corners with 8 Li and 3 Pb.", "No moments survive from a start with parallel spins.", "The band gap is indirect, from the zone-boundary point k = (0.5, 0.5, 0.5) to the zone-boundary point k = (0.5, 0.5, 0). The least direct gap lies at the zone-boundary point k = (0.5, 0, 0.5). Here k is in the reciprocal axes of the conventional cell."]}, "run_times": {"relaxation_and_ground_state": ["The learned potential PET-MAD, first guess at the structure, which DFT may not use (16 atoms): 14 s on 4 vCPUs (AMD EPYC).", "r²SCAN single point, 3 runs (16 atoms): from 16 s (36 k-points) to 29 s (200 k-points) on 4 vCPUs (Intel Xeon), summing to 73 s.", "r²SCAN relaxation (16 atoms, 54 k-points, 4 steps): 25 s on 4 vCPUs (Intel Xeon).", "r²SCAN single point with band energies (16 atoms, 54 k-points, bands at 74 k-points): 13 s on 16 vCPUs (Intel Xeon).", "r²SCAN single point with band energies, 3 runs (16 atoms, 54 k-points): from 13 s (bands at 10 k-points) to 20 s (bands at 31 k-points) on 4 vCPUs (Intel Xeon), summing to 52 s.", "r²SCAN+SOC single point with band energies, 2 runs (16 atoms, 36 k-points): 18 s (bands at 12 k-points) and 20 s (with a search for the band edges over many further k-points) on 16 vCPUs (Intel Xeon).", "Together these used 25 vCPU-minutes."]}}